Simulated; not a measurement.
{"formula": "C18H17F3N2", "space_group": "P-1", "property": "electric field gradients and quadrupole couplings", "method": {"name": "r²SCAN+rVV10", "program": "dft", "known_error": "In our tests on 74 crystals, 83 quadrupole couplings of various elements lay typically 10% from the measured ones, and within 25% four times in five, though small ones can be far off."}, "notes": ["The gradients are for atoms at rest. Vzz is the tensor's principal value of largest size. A coupling is the size of eQVzz/h, for the isotope's tabulated quadrupole moment Q (Stone, IAEA, INDC(NDS)-0833, 2021). A site's number counts its element's sites in the structure's order.", "Our tests had no ²H, and no ¹⁴N in a molecule. Where water or a CH₃, NH₃ or NH₄ group turns, a measured coupling is an average, and can be far smaller.", "The remaining notes are on the crystal's structure and ground state.", "In a crystal of molecules, the gap in r²SCAN+rVV10 was typically 35 to 45% narrower than by G₀W₀ in our tests."], "values": {"sites": {"C1": {"Vzz_1e21_V_per_m2": 2.97, "asymmetry": 0.06}, "C2": {"Vzz_1e21_V_per_m2": 2.99, "asymmetry": 0.05}, "C3": {"Vzz_1e21_V_per_m2": 3.0, "asymmetry": 0.15}, "C4": {"Vzz_1e21_V_per_m2": 2.84, "asymmetry": 0.2}, "C5": {"Vzz_1e21_V_per_m2": 2.96, "asymmetry": 0.44}, "C6": {"Vzz_1e21_V_per_m2": 3.12, "asymmetry": 0.06}, "C7": {"Vzz_1e21_V_per_m2": 2.68, "asymmetry": 0.49}, "C8": {"Vzz_1e21_V_per_m2": 2.59, "asymmetry": 0.58}, "C9": {"Vzz_1e21_V_per_m2": 2.94, "asymmetry": 0.16}, "C10": {"Vzz_1e21_V_per_m2": 2.61, "asymmetry": 0.23}, "C11": {"Vzz_1e21_V_per_m2": 2.72, "asymmetry": 0.38}, "C12": {"Vzz_1e21_V_per_m2": 2.88, "asymmetry": 0.16}, "C13": {"Vzz_1e21_V_per_m2": 2.79, "asymmetry": 0.16}, "C14": {"Vzz_1e21_V_per_m2": -1.1, "asymmetry": 0.51}, "C15": {"Vzz_1e21_V_per_m2": 3.13, "asymmetry": 0.05}, "C16": {"Vzz_1e21_V_per_m2": -4.31, "asymmetry": 0.09}, "C17": {"Vzz_1e21_V_per_m2": 3.55, "asymmetry": 0.27}, "C18": {"Vzz_1e21_V_per_m2": -1.51, "asymmetry": 0.24}, "H1": {"Vzz_1e21_V_per_m2": 2.88, "asymmetry": 0.06, "isotope": "2H", "quadrupole_coupling_size_MHz": 0.199, "highest_NQR_line_MHz": 0.152}, "H2": {"Vzz_1e21_V_per_m2": 2.69, "asymmetry": 0.05, "isotope": "2H", "quadrupole_coupling_size_MHz": 0.186, "highest_NQR_line_MHz": 0.142}, "H3": {"Vzz_1e21_V_per_m2": 2.81, "asymmetry": 0.05, "isotope": "2H", "quadrupole_coupling_size_MHz": 0.194, "highest_NQR_line_MHz": 0.148}, "H4": {"Vzz_1e21_V_per_m2": 2.67, "asymmetry": 0.06, "isotope": "2H", "quadrupole_coupling_size_MHz": 0.185, "highest_NQR_line_MHz": 0.141}, "H5": {"Vzz_1e21_V_per_m2": 2.89, "asymmetry": 0.05, "isotope": "2H", "quadrupole_coupling_size_MHz": 0.2, "highest_NQR_line_MHz": 0.153}, "H6": {"Vzz_1e21_V_per_m2": 2.87, "asymmetry": 0.07, "isotope": "2H", "quadrupole_coupling_size_MHz": 0.198, "highest_NQR_line_MHz": 0.152}, "H7": {"Vzz_1e21_V_per_m2": 2.87, "asymmetry": 0.05, "isotope": "2H", "quadrupole_coupling_size_MHz": 0.198, "highest_NQR_line_MHz": 0.151}, "H8": {"Vzz_1e21_V_per_m2": 2.65, "asymmetry": 0.08, "isotope": "2H", "quadrupole_coupling_size_MHz": 0.183, "highest_NQR_line_MHz": 0.141}, "H9": {"Vzz_1e21_V_per_m2": 2.89, "asymmetry": 0.06, "isotope": "2H", "quadrupole_coupling_size_MHz": 0.2, "highest_NQR_line_MHz": 0.153}, "H10": {"Vzz_1e21_V_per_m2": 2.88, "asymmetry": 0.06, "isotope": "2H", "quadrupole_coupling_size_MHz": 0.199, "highest_NQR_line_MHz": 0.152}, "H11": {"Vzz_1e21_V_per_m2": 2.87, "asymmetry": 0.06, "isotope": "2H", "quadrupole_coupling_size_MHz": 0.198, "highest_NQR_line_MHz": 0.152}, "H12": {"Vzz_1e21_V_per_m2": 2.88, "asymmetry": 0.06, "isotope": "2H", "quadrupole_coupling_size_MHz": 0.199, "highest_NQR_line_MHz": 0.152}, "H13": {"Vzz_1e21_V_per_m2": 2.62, "asymmetry": 0.07, "isotope": "2H", "quadrupole_coupling_size_MHz": 0.181, "highest_NQR_line_MHz": 0.139}, "H14": {"Vzz_1e21_V_per_m2": 2.81, "asymmetry": 0.04, "isotope": "2H", "quadrupole_coupling_size_MHz": 0.194, "highest_NQR_line_MHz": 0.147}, "H15": {"Vzz_1e21_V_per_m2": 2.73, "asymmetry": 0.12, "isotope": "2H", "quadrupole_coupling_size_MHz": 0.189, "highest_NQR_line_MHz": 0.147}, "H16": {"Vzz_1e21_V_per_m2": 2.82, "asymmetry": 0.1, "isotope": "2H", "quadrupole_coupling_size_MHz": 0.195, "highest_NQR_line_MHz": 0.151}, "H17": {"Vzz_1e21_V_per_m2": 2.85, "asymmetry": 0.06, "isotope": "2H", "quadrupole_coupling_size_MHz": 0.197, "highest_NQR_line_MHz": 0.151}, "N1": {"Vzz_1e21_V_per_m2": -10.7, "asymmetry": 0.32, "Vzz_axis": "at 88° to its shortest bond (to N)", "isotope": "14N", "quadrupole_coupling_size_MHz": 5.3, "highest_NQR_line_MHz": 4.4}, "N2": {"Vzz_1e21_V_per_m2": -11.3, "asymmetry": 0.06, "Vzz_axis": "at 47° to its shortest bond (to C)", "isotope": "14N", "quadrupole_coupling_size_MHz": 5.56, "highest_NQR_line_MHz": 4.26}, "F1": {"Vzz_1e21_V_per_m2": 27.0, "asymmetry": 0.05}, "F2": {"Vzz_1e21_V_per_m2": 27.0, "asymmetry": 0.05}, "F3": {"Vzz_1e21_V_per_m2": 27.0, "asymmetry": 0.06}}}, "structure": {"cell": {"a": 8.657, "b": 9.314, "c": 11.24, "alpha": 84.14, "beta": 68.68, "gamma": 64.87}, "sites": [["C", "2i", 0.0245, 0.2796, 0.4175], ["C", "2i", 0.0592, 0.4587, 0.2492], ["C", "2i", 0.0313, 0.6314, 0.6782], ["C", "2i", 0.0393, 0.1625, 0.9238], ["C", "2i", 0.0445, 0.0721, 0.7178], ["C", "2i", 0.1139, 0.142, 0.0183], ["C", "2i", 0.1291, 0.0554, 0.8174], ["C", "2i", 0.1691, 0.282, 0.4429], ["C", "2i", 0.2036, 0.4616, 0.2747], ["C", "2i", 0.2574, 0.3746, 0.3717], ["C", "2i", 0.2327, 0.1863, 0.5461], ["C", "2i", 0.2788, 0.014, 0.0074], ["C", "2i", 0.296, 0.9285, 0.8061], ["C", "2i", 0.3584, 0.9061, 0.4037], ["C", "2i", 0.3706, 0.9071, 0.9005], ["C", "2i", 0.3679, 0.4287, 0.8575], ["C", "2i", 0.4331, 0.7567, 0.3351], ["C", "2i", 0.441, 0.2775, 0.7839], ["H", "2i", -0.0185, 0.475, 0.8273], ["H", "2i", -0.0007, 0.9779, 0.7225], ["H", "2i", 0.0441, 0.7934, 0.5289], ["H", "2i", 0.0753, 0.814, 0.2651], ["H", "2i", 0.043, 0.2265, 0.1004], ["H", "2i", 0.0913, 0.7392, 0.0659], ["H", "2i", 0.1447, 0.6342, 0.6964], ["H", "2i", 0.1846, 0.2637, 0.6307], ["H", "2i", 0.2767, 0.5295, 0.2172], ["H", "2i", 0.3363, -0.0024, 0.0816], ["H", "2i", 0.3697, 0.3774, 0.3917], ["H", "2i", 0.3663, 0.8444, 0.7235], ["H", "2i", 0.3824, 0.134, 0.5123], ["H", "2i", 0.3842, 0.669, 0.3843], ["H", "2i", 0.4032, 0.9971, 0.3563], ["H", "2i", 0.39, 0.1923, 0.8351], ["H", "2i", 0.4994, 0.8069, 0.891], ["N", "2i", 0.1703, 0.0613, 0.5878], ["N", "2i", 0.2398, 0.9269, 0.5198], ["F", "2i", 0.1847, 0.4861, 0.9199], ["F", "2i", 0.3998, 0.5453, 0.785], ["F", "2i", 0.4389, 0.4143, 0.9502]], "relaxed_in": "r²SCAN+rVV10", "starting_structure": "a measured one from the Crystallography Open Database"}, "ground_state": {"method": "r²SCAN+rVV10", "program": "dft", "energy_above_hull_meV_per_atom": 277, "magnetic_order": "none"}, "notes_on_the_results": {"notes": ["By Löwdin's projections, N1's p orbital along the axis of Vzz holds 1.58 electrons, and the two across it 1.11 each on average; N2's p orbital along the axis of Vzz holds 1.59 electrons, and the two across it 1.08 each on average. These counts move charge from anions to cations, so they compare only between sites with like neighbours, and to about 0.03 electron. In our tests such counts followed large changes of a gradient, but not always those of about 10%.", "The remaining notes are on the crystal's structure and ground state.", "Its volume ends 9% smaller than in the measured structure from which it began. The calculation leaves out thermal and zero-point expansion."]}, "run_times": {"this_property": ["r²SCAN+rVV10 single point with electric field gradients (80 atoms, 60 k-points): 30 s on 16 vCPUs (AMD EPYC).", "r²SCAN+rVV10 single point (80 atoms, 60 k-points): 46 s on 16 vCPUs (AMD EPYC).", "Together these used 20 vCPU-minutes."]}}